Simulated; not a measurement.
{"formula": "KSb5S8", "space_group": "Pc", "property": "refractive index and optical absorption", "method": {"name": "r²SCAN+rVV10 by independent particles, moved to HSE06's gap, without excitons, local fields, phonons or spin–orbit coupling", "program": "dft", "known_error": "In our tests on 54 crystals with direct gaps over 1.2 eV, it missed the refractive index measured below the gap by 3% on average, while Abbe numbers were about a quarter too high, and absorption near the edge was often only half the measured."}, "notes": ["If p, d or f levels of Sb form a band edge, spin–orbit coupling mixes them, which can brighten a weak or forbidden transition, though not one that parity forbids.", "The onsets share the error of HSE06's gap. In our tests on 150 semiconductors to which it gave 1 to 4 eV, HSE06 missed the measured gap by 0.3 eV on average, and was up to about 1 eV too narrow in ionic ones.", "Coordinates of k are in the reciprocal axes of the conventional cell.", "The remaining notes are on the crystal's structure and ground state.", "The gap in r²SCAN+rVV10 is typically 20 to 30% too narrow, by our tests."], "caution": "Some of these results are doubtful; see the notes after them.", "values": {"refractive_index_at_long_wavelengths": 2.97, "electronic_permittivity": 8.83, "refractive_index_at_589_nm": 3.49, "refractive_index_at_589_nm_by_polarisation": {"at 19° from c": 3.11, "along b": 3.58, "at 60° from a": 3.75}, "birefringence_at_long_wavelengths": 0.381, "birefringence_at_589_nm": 0.637, "abbe_number": null, "onset_of_direct_absorption_at_1_per_μm_eV": 2.25, "onset_above_band_gap_eV": 0.05, "onset_of_direct_absorption_at_10_per_μm_eV": 2.54, "direct_absorption_at_589_nm_per_μm": 0, "efficiency_of_an_ideal_solar_cell_0.5_μm_thick_by_direct_absorption_percent": 17.1}, "structure": {"cell": {"a": 8.183, "b": 19.437, "c": 12.074, "beta": 131.16}, "sites": [["K", "2a", 0, 0.0507, 0], ["K", "2a", 0.0763, 0.441, 0.2703], ["Sb", "2a", 0.0549, 0.1294, 0.734], ["Sb", "2a", 0.2591, 0.2606, 0.2551], ["Sb", "2a", 0.2812, 0.2274, 0.5612], ["Sb", "2a", 0.4449, 0.3709, 0.0579], ["Sb", "2a", 0.4847, 0.0457, 0.4684], ["Sb", "2a", 0.5005, 0.4574, 0.7193], ["Sb", "2a", 0.6723, 0.1505, 0.2956], ["Sb", "2a", 0.68, 0.214, 0.0029], ["Sb", "2a", 0.8725, 0.2888, 0.8129], ["Sb", "2a", 0.9149, 0.3519, 0.5328], ["S", "2a", 0.0357, 0.1587, 0.2137], ["S", "2a", 0.0596, 0.4011, 0.8543], ["S", "2a", 0.077, 0.1105, 0.5429], ["S", "2a", 0.0961, 0.4606, 0.5517], ["S", "2a", 0.2483, 0.2781, 0.7317], ["S", "2a", 0.2973, 0.2243, 0.0818], ["S", "2a", 0.413, 0.0817, 0.9563], ["S", "2a", 0.4718, 0.4033, 0.2644], ["S", "2a", 0.513, 0.3423, 0.6034], ["S", "2a", 0.5118, 0.0355, 0.2797], ["S", "2a", 0.5509, 0.4927, 0.0547], ["S", "2a", 0.6286, 0.1972, 0.4648], ["S", "2a", 0.6517, 0.1661, 0.8058], ["S", "2a", 0.8562, 0.323, 0.0057], ["S", "2a", 0.8681, 0.0172, 0.6853], ["S", "2a", 0.914, 0.2936, 0.3518]], "relaxed_in": "r²SCAN+rVV10", "starting_structure": "a calculated one from the Materials Project"}, "ground_state": {"method": "r²SCAN+rVV10", "program": "dft", "energy_above_hull_meV_per_atom": 0, "magnetic_order": "none"}, "notes_on_the_results": {"notes": ["Every transition is moved up by 0.43 eV, which makes the least direct gap 2.22 eV, as in HSE06. The band gap in HSE06 is 2.20 eV, and without phonons nothing is absorbed between the two.", "The transition across r²SCAN+rVV10's least direct gap, at a point near k = (0.23, 0.06, 0.14), is weak: its Kane energy 2|p|²/m is 0.24 eV, as a mean over polarisations. The first transition at that point whose mean Kane energy is 1 eV or more lies 0.59 eV higher.", "The polarisations' onsets lie close together: their spread, from where one reaches 1 per μm to where all do, is 0.04 eV.", "Up to 9 eV, the mean ε₂, smoothed by 0.1 eV, has a peak of 13 at 4.2 eV.", "The mean index rises by 0.5599 from 656 to 486 nm, for an Abbe number of 4.5, which doesn't count, since the crystal absorbs at or near those wavelengths.", "Sunlight (AM1.5G) offers 10.7 mA/cm² above the band gap of 2.20 eV, of which a film 500 nm thick on a mirror, with no reflection at its front, absorbs 9.8. With only the radiative loss of a perfect absorber with that gap, a film's efficiency would be 17.1%.", "Spin–orbit coupling, which is left out, narrows the least direct gap by 0.09 eV, and may move the onsets by as much."]}, "run_times": {"this_property": ["HSE06 single point with band energies (56 atoms, 4 k-points, bands at 9 k-points): 24 min on 32 vCPUs (Intel Xeon).", "r²SCAN+rVV10 single point with independent-particle optics, 2 runs (56 atoms, 12 k-points): 2.5 min (1 k-point for the optics, 97 empty bands) and 33 min (259 empty bands, k·p interpolation between the k-points) on 16 vCPUs (AMD EPYC).", "Together these used 22 vCPU-hours."]}}